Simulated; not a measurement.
{"formula": "Li4PtGeO6", "space_group": "C2", "property": "orbital make-up of the electronic states", "method": {"name": "r²SCAN, with Löwdin's projections of the states", "program": "our DFT code", "known_error": "In our tests on 61 crystals, our DFT code and VASP agreed within 0.05 eV on a centre and 1 point on a share nine times in ten, but another choice of orbitals often changes a share by 10 to 60% of itself, and typically moves a centre by 0.1 eV, or by 0.3 for an early metal's d and 0.7 for a metal's p."}, "notes": ["Our DFT code projects the states on free atoms' orbitals, made orthogonal by Löwdin's method, and our own script averages over energy, so counts and shares are approximate.", "A shell's centre is the mean energy of the middle 80% of its filled states, over all its element's atoms, and its marks are the means around their 10% and 90% points. Its count includes its share of the bonds, so a formally empty shell has one too.", "What a shell has below the lowest energy that is counted, as in the 2s bands of N, O and F, is left out, so its count can be short.", "Energies are from the valence-band top, and states are counted down to −12 eV, or −17 for Ge 4s. A shell may have gaps between its marks, so its centre is a mean and needn't be a level. Weight in a distant band can pull a mark far out, and the centre too.", "The shares of the highest filled and the lowest empty state are means over any states that are degenerate with them. Those within 0.3 eV can differ, since a flatter band nearby can outweigh that state.", "The rest of the states lies in shells that aren't named, such as most elements' outer s, or in no orbital, as between the atoms. Most metals' empty p shells aren't projected on, so their neighbours' counts and shares take in part of that weight.", "These states are calculated without spin–orbit coupling, which would split Pt 5d.", "The remaining notes are on the crystal's structure and ground state.", "In our tests on compounds of Rh, Ir, Pd, Pt or Au with oxygen or a halogen, the gap in r²SCAN was typically 30 to 50% narrower than HSE06's, which may itself be too wide."], "values": {"filled_shells": {"Pt 5d": {"electrons_per_atom": 7.7, "centre_eV": -3.53, "lower_mark_eV": -6.4, "upper_mark_eV": -0.3}, "Ge 4s": {"electrons_per_atom": 0.6, "centre_eV": -7.64, "lower_mark_eV": -8.3, "upper_mark_eV": -3.3}, "Ge 4p": {"electrons_per_atom": 0.9, "centre_eV": -5.2, "lower_mark_eV": -6.5, "upper_mark_eV": -2.4}, "O 2p": {"electrons_per_atom": 5.1, "centre_eV": -3.24, "lower_mark_eV": -6.2, "upper_mark_eV": -1.0}}, "shares_within_0.3_eV_of_the_valence_band_top_percent": {"O 2p": 58, "Pt 5d": 39, "Ge 4p": 1, "the rest": 2}, "shares_within_0.3_eV_of_the_conduction_band_bottom_percent": {"Pt 5d": 47, "O 2p": 42, "Ge 4p": 2, "the rest": 9}, "shares_of_the_highest_filled_state_percent": {"O 2p": 60, "Pt 5d": 37, "Ge 4p": 1, "the rest": 2}, "shares_of_the_lowest_empty_state_percent": {"Pt 5d": 48, "O 2p": 39, "Ge 4p": 2, "the rest": 11}}, "structure": {"cell": {"a": 5.072, "b": 8.783, "c": 5.052, "beta": 109.72}, "sites": [["Li", "2a", 0, 0, 0], ["Li", "2a", 0, 0.324, 0], ["Li", "2a", 0, 0.6615, 0], ["Li", "2b", 0, 0.162, 0.5], ["Pt", "2b", 0, 0.4951, 0.5], ["Ge", "2b", 0, 0.8289, 0.5], ["O", "4c", 0.2234, 0.6701, 0.7294], ["O", "4c", 0.2353, 0.834, 0.2752], ["O", "4c", 0.2408, 0.9811, 0.7281]], "relaxed_in": "r²SCAN", "starting_structure": "a calculated one from the Open Quantum Materials Database"}, "ground_state": {"method": "r²SCAN", "program": "our DFT code", "energy_above_hull_meV_per_atom": 0, "magnetic_order": "none"}, "run_times": {"this_property": ["Our DFT code, r²SCAN single point with density of states (12 atoms, 6×6×6 k-mesh, 2,028-point k-mesh for the density of states): 19 s on 16 vCPUs (AMD EPYC)."]}}